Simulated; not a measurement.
{"conductor": "Mo (bcc)", "boundary": "Σ7 (321)[-111] symmetric tilt boundary", "disorientation_deg": 38.2, "guest": "W", "series": ["The resistance that guests add to the Σ7 (321)[-111] symmetric tilt boundary of Mo (bcc)", "The resistance that W adds to conductors' grain boundaries"], "method": "Landauer transmission at zero bias between two semi-infinite perfect crystals, from plane-wave PAW DFT in our DFT code, in r²SCAN, PBEsol and LAK (the meta-GGA of Lebeda, Aschebrock and Kümmel), all on one structure. The junction's potential comes from a slab of 59 atoms, with about 15 Å or more of each crystal, k-points that span 38 Å or more, a Gaussian smearing of 0.1 eV and no search for lower electronic states. Each crystal's potential comes from a bulk run of its own. The plane waves fade out smoothly around 450 eV in r²SCAN, 330 eV in PBEsol and 570 eV in LAK. The conductance per area, G, is averaged over the electrons' energies at 300 K, with the atoms at rest, and is summed over 1,422 inequivalent k-points in r²SCAN, which the program refined. With G₁ and G₂ the perfect crystals' ballistic conductances, the specific resistance is 1/G − (1/G₁ + 1/G₂)/2, a formula that takes the arriving electrons' directions to be randomised. 1 fΩ m² is 10⁻¹⁵ Ω m². Those sizes and methods are of the cell with 5.38 guests per nm². The clean boundary has the same cutoffs, in its own repeat.", "structure_found_by": "The clean boundary is flat, ordered and at 0 K. 2,444 trials on interatomic potentials, ranked by the learned potential PET-MAD, proposed its forms. r²SCAN relaxed the best in a periodic bicrystal, whose boundaries are about 13 Å apart, and this is the lowest that ended soundly, or the simplest that ties with it. It was then set between two perfect crystals at r²SCAN's lattice, which were held at the offset of that bicrystal's grains, and r²SCAN relaxed the 20 Å between them again, in a slab with about 7 Å or more of each. At 1.08 guests per nm², a learned potential proposed the guest's sites, r²SCAN relaxed 8 of them, and the lowest sound one was taken. Each denser cell starts from that site in a smaller repeat, with no new search, so it needn't be the lowest form at its coverage, and whether it would form wasn't calculated. Every cell was relaxed as a bicrystal with guests at one of its two boundaries, whose grains could part and slide, and then between perfect crystals as the clean one was. The guests are an ordered array, and not a random one. The dilute guest had no moment over 0.1 μB, so no cell has spin.", "tests": "On 15 ordered grain boundaries in 11 conductors, 25 Å of each crystal in the slab changed the resistance by at most 0.5%. Relaxing a region about 10 Å thicker around each of those boundaries changed its resistance by at most 2%. As a second code, SIESTA with TBtrans repeated 200 of our smaller ordered boundaries in PBEsol, on the same structures and by the same formula. Of those, 95 had a guest, and 183 were drawn at random. It gave no result on 2 more. Our DFT code's whole resistance differed from SIESTA's by a median 1.3%, and by at most 20%. In seven null tests, in which the guest was the host's own atom in a shaken supercell, the resistance came within 1.5% of the clean boundary's, and our margin for a real change is twice that. Without the refined run, what the guests add in the main method moved by a median 0.2% of the clean boundary's resistance, and by at most 3%, in 51 cells of 19 cases. A null test at copper's coherent twin was then 3.6% off, so without that run the margin is 7% at a boundary that reflects under a tenth.", "lab_check": "We found no usable measurement of what a known amount of an impurity adds to a boundary's resistance. On elemental metals' clean boundaries this method missed its lab check, as in earlier studies, since real polycrystals resisted up to several times as much.", "the_dilute_site": {"about": "In r²SCAN, PBEsol and RPBE, on r²SCAN's structures, scaled to each method's lattice, at a fixed length and at 0 K. A negative energy favours the boundary over the guest's lowest site in the bulk. In 20 tests, twice the area moved such an energy by about 0.04 eV on average (3 to 6% of the mean size), and by 0.2 eV at most. The lab check above isn't of these energies.", "sort": "in place of Mo", "distance_from_the_boundary's_plane_A": 3.31, "segregation_energy_eV": {"r²SCAN": 0.03, "PBEsol": 0.03, "RPBE": 0.02}}, "by_coverage": [{"guests_per_nm2": 1.08, "guests'_spacing_along_their_rows_and_between_those_A": [9.3, 9.9], "doubts": ["Some of these results are doubtful; see the notes after them."], "results": {"r²SCAN": {"specific_resistance_fOhm_m2": 0.779, "conductance_per_fOhm_m2": 0.6179, "perfect_crystal's_ballistic_conductance_per_fOhm_m2": 1.19, "percent_of_channels_reflected": 48.1, "program's_estimate_of_the_k_sum's_error_in_the_conductance_percent": 0.8}, "PBEsol": {"specific_resistance_fOhm_m2": 0.749, "conductance_per_fOhm_m2": 0.6409, "perfect_crystal's_ballistic_conductance_per_fOhm_m2": 1.23, "percent_of_channels_reflected": 48.0, "program's_estimate_of_the_k_sum's_error_in_the_conductance_percent": 0.7}, "LAK": {"specific_resistance_fOhm_m2": 0.82, "conductance_per_fOhm_m2": 0.5911, "perfect_crystal's_ballistic_conductance_per_fOhm_m2": 1.15, "percent_of_channels_reflected": 48.4, "program's_estimate_of_the_k_sum's_error_in_the_conductance_percent": 0.7}}, "clean_boundary's_specific_resistance_fOhm_m2": {"r²SCAN": 0.767, "PBEsol": 0.738, "LAK": 0.802}, "added_resistance_fOhm_m2": {"r²SCAN": 0.013, "PBEsol": 0.01, "LAK": 0.018}, "added_as_percent_of_the_clean": {"r²SCAN": 2, "PBEsol": 1, "LAK": 2}, "agreement": "The change is within our margin of 3% in every method.", "in_r²SCAN": {"guest's_neighbours_within_1.25_times_its_shortest_bonds_A": {"Mo": [2.7, 2.71, 2.73, 2.73, 2.73, 2.73, 2.75, 2.76, 3.1, 3.13, 3.14, 3.14, 3.15, 3.18]}, "widening_over_the_clean_boundary_A": 0.0, "grains'_slide_from_the_start_A": 0.13, "largest_change_in_a_distance_under_3.5_A_from_the_start_A": 0.05, "guest's_Bader_charge_e": -0.14}, "notes_on_the_results": {"doubts": ["In r²SCAN and PBEsol and LAK this cell or the clean one lacks the second, refined self-consistent run, so their difference is less sure.", "In the transmission's longer slab r²SCAN leaves a force of 0.11 eV/Å on a relaxed atom."]}}, {"guests_per_nm2": 2.69, "guests'_spacing_along_their_rows_and_between_those_A": [5.5, 6.8], "doubts": ["Some of these results are doubtful; see the notes after them."], "results": {"r²SCAN": {"specific_resistance_fOhm_m2": 0.79, "conductance_per_fOhm_m2": 0.6134, "perfect_crystal's_ballistic_conductance_per_fOhm_m2": 1.19, "percent_of_channels_reflected": 48.4, "program's_estimate_of_the_k_sum's_error_in_the_conductance_percent": 0.7}, "PBEsol": {"specific_resistance_fOhm_m2": 0.758, "conductance_per_fOhm_m2": 0.6371, "perfect_crystal's_ballistic_conductance_per_fOhm_m2": 1.23, "percent_of_channels_reflected": 48.3, "program's_estimate_of_the_k_sum's_error_in_the_conductance_percent": 0.7}, "LAK": {"specific_resistance_fOhm_m2": 0.83, "conductance_per_fOhm_m2": 0.5869, "perfect_crystal's_ballistic_conductance_per_fOhm_m2": 1.14, "percent_of_channels_reflected": 48.7, "program's_estimate_of_the_k_sum's_error_in_the_conductance_percent": 0.7}}, "clean_boundary's_specific_resistance_fOhm_m2": {"r²SCAN": 0.767, "PBEsol": 0.738, "LAK": 0.802}, "added_resistance_fOhm_m2": {"r²SCAN": 0.023, "PBEsol": 0.019, "LAK": 0.028}, "added_as_percent_of_the_clean": {"r²SCAN": 3, "PBEsol": 3, "LAK": 4}, "agreement": "The change is within our margin of 3% in some of the methods.", "in_r²SCAN": {"guest's_neighbours_within_1.25_times_its_shortest_bonds_A": {"Mo": [2.7, 2.71, 2.72, 2.73, 2.73, 2.73, 2.75, 2.76, 3.1, 3.13, 3.14, 3.14, 3.15, 3.18]}, "widening_over_the_clean_boundary_A": 0.0, "grains'_slide_from_the_start_A": 0.09, "largest_change_in_a_distance_under_3.5_A_from_the_start_A": 0.05, "guest's_Bader_charge_e": -0.13}, "notes_on_the_results": {"doubts": ["In r²SCAN and PBEsol and LAK this cell or the clean one lacks the second, refined self-consistent run, so their difference is less sure.", "In the transmission's longer slab r²SCAN leaves a force of 0.12 eV/Å on a relaxed atom."]}}, {"guests_per_nm2": 5.38, "guests'_spacing_along_their_rows_and_between_those_A": [2.7, 6.8], "doubts": ["Some of these results are doubtful; see the notes after them."], "results": {"r²SCAN": {"specific_resistance_fOhm_m2": 0.806, "conductance_per_fOhm_m2": 0.6078, "perfect_crystal's_ballistic_conductance_per_fOhm_m2": 1.19, "percent_of_channels_reflected": 49.0, "program's_estimate_of_the_k_sum's_error_in_the_conductance_percent": 0.7}, "PBEsol": {"specific_resistance_fOhm_m2": 0.771, "conductance_per_fOhm_m2": 0.6318, "perfect_crystal's_ballistic_conductance_per_fOhm_m2": 1.23, "percent_of_channels_reflected": 48.7, "program's_estimate_of_the_k_sum's_error_in_the_conductance_percent": 0.7}, "LAK": {"specific_resistance_fOhm_m2": 0.852, "conductance_per_fOhm_m2": 0.58, "perfect_crystal's_ballistic_conductance_per_fOhm_m2": 1.15, "percent_of_channels_reflected": 49.4, "program's_estimate_of_the_k_sum's_error_in_the_conductance_percent": 0.7}}, "clean_boundary's_specific_resistance_fOhm_m2": {"r²SCAN": 0.767, "PBEsol": 0.738, "LAK": 0.802}, "added_resistance_fOhm_m2": {"r²SCAN": 0.039, "PBEsol": 0.033, "LAK": 0.05}, "added_as_percent_of_the_clean": {"r²SCAN": 5, "PBEsol": 4, "LAK": 6}, "agreement": "All 3 methods with a value have it raise the resistance, by 4% to 6%.", "in_r²SCAN": {"guest's_neighbours_within_1.25_times_its_shortest_bonds_A": {"Mo": [2.7, 2.71, 2.72, 2.73, 2.75, 2.76, 3.11, 3.13, 3.14, 3.14, 3.15, 3.18], "W": [2.73, 2.73]}, "widening_over_the_clean_boundary_A": 0.0, "grains'_slide_from_the_start_A": 0.11, "largest_change_in_a_distance_under_3.5_A_from_the_start_A": 0.06, "guest's_Bader_charge_e": -0.12}, "notes_on_the_results": {"doubts": ["In r²SCAN and PBEsol and LAK this cell or the clean one lacks the second, refined self-consistent run, so their difference is less sure.", "In the transmission's longer slab r²SCAN leaves a force of 0.11 eV/Å on a relaxed atom."]}}], "the_boundary": {"about": "In r²SCAN, for the clean boundary in the periodic bicrystal. A bond joins atoms within 3.8 Å. An atom is disturbed if its neighbours lie, as a root mean square, over a tenth of the shortest bond from their places in either grain.", "lattice_constants_A": [3.151, 3.151, 3.151], "energy_J_m2": 1.988, "excess_volume_A3_per_A2": 0.24, "repeat's_area_A2": 18.6, "the_boundary's_plane_is": "no mirror or glide plane", "disturbed_atoms_per_nm2": 32.3, "net_bonds_missing_per_nm2": 10.8, "shortest_distances_A": {"bicrystal": {"Mo–Mo": 2.5}, "bulk": {"Mo–Mo": 2.73}}}, "structure_at_5.38_guests_per_nm2": {"guest's_place_among_the_atoms_between_counted_from_0": 7, "repeat_in_the_plane_A": [[2.7287, 0.0, 0.0], [-0.9096, 6.8065, 0.0]], "lower_crystal": {"fills_the_heights_below_A": 3.261, "vectors_A": [[2.7287, 0.0, 0.0], [-0.9096, 6.8065, 0.0], [-0.9096, 2.4309, 0.8421]], "atoms_A": [["Mo", -0.017, 4.552, 6.208]]}, "atoms_between_A": [["Mo", 1.804, 4.061, 3.685], ["Mo", 0.887, 6.494, 4.518], ["Mo", 0.887, 2.118, 5.363], ["Mo", -0.022, 4.544, 6.199], ["Mo", -0.023, 0.181, 7.048], ["Mo", 1.806, 2.613, 7.91], ["Mo", 0.897, 5.031, 8.708], ["W", 0.9, 0.682, 9.57], ["Mo", -0.012, 3.072, 10.507], ["Mo", 1.772, 5.47, 11.119], ["Mo", 1.844, 1.132, 12.116], ["Mo", -0.04, 5.746, 13.44], ["Mo", 0.921, 3.216, 13.797], ["Mo", 1.797, 0.899, 14.924], ["Mo", 1.806, 5.2, 15.784], ["Mo", -0.027, 2.819, 16.514], ["Mo", 0.902, 0.384, 17.419], ["Mo", 0.896, 4.751, 18.258], ["Mo", 1.799, 2.323, 19.08], ["Mo", 1.796, 6.695, 19.938], ["Mo", -0.018, 4.261, 20.776], ["Mo", 0.89, 1.838, 21.621], ["Mo", 0.897, 6.209, 22.454]], "upper_crystal": {"fills_the_heights_above_A": 22.878, "vectors_A": [[-2.7287, 0.0, 0.0], [0.9096, -6.8065, 0.0], [0.9096, -2.4309, 0.8421]], "atoms_A": [["Mo", 1.801, 2.323, 19.088]]}}, "notes_on_the_results": {"doubts": ["In r²SCAN the guest hardly binds to this boundary, if at all, so it wouldn't gather there. Its site lies 3.3 Å from the plane, inside a grain."]}, "run_times": ["r²SCAN relaxation between two leads, in our DFT code, 2 runs (39 atoms): 66 to 119 s each on 16 vCPUs (AMD EPYC, AMD EPYC 9755).", "r²SCAN relaxation of a bicrystal and its third vector, in our DFT code, 2 runs (150 atoms): 181 to 368 s each on 32 vCPUs (AMD EPYC, Intel Xeon).", "r²SCAN relaxation between two leads, in our DFT code, 2 runs (78 to 195 atoms): 71 to 613 s each on 32 vCPUs (AMD EPYC, Intel Xeon).", "r²SCAN transmission in our DFT code (295 atoms): 621 s on one H100.", "PBEsol transmission in our DFT code (295 atoms): 521 s on one H100.", "LAK transmission in our DFT code (295 atoms): 795 s on one H100.", "r²SCAN transmission in our DFT code, 2 runs (59 atoms): 1,365 to 2,226 s each on 16 vCPUs (AMD EPYC, Intel Xeon).", "PBEsol transmission in our DFT code, 2 runs (59 atoms): 1,662 to 1,766 s each on 16 vCPUs (AMD EPYC 9755).", "LAK transmission in our DFT code, 2 runs (59 atoms): 2,467 to 2,984 s each on 16 vCPUs (AMD EPYC 9755, Intel Xeon).", "r²SCAN relaxation of a bicrystal and its third vector, in our DFT code, 4 runs (30 to 60 atoms): 48 to 181 s each on 16 vCPUs (AMD EPYC, AMD EPYC 9755, Intel Xeon).", "r²SCAN transmission in our DFT code (118 atoms): 3,392 s on 32 vCPUs (AMD EPYC 9755).", "PBEsol transmission in our DFT code (118 atoms): 3,100 s on 32 vCPUs (AMD EPYC 9755).", "LAK transmission in our DFT code (118 atoms): 4,071 s on 32 vCPUs (AMD EPYC 9755)."]}